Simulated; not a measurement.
{"fragment": "CH3OH", "formula": "CH4O", "covered_by": "(EtCp)*, 3 in the cell, or 1.6 a nm²", "abbreviations": {"EtCp": "ethylcyclopentadienyl, C7H9"}, "face": "Ir(211)", "about": "Part of a network of reactions for the thermal atomic layer deposition of Ir on itself. The slab was cut from the crystal at rev-vdW-DF2's lattice (a = 3.859 Å), and is 8.5 Å thick, with its lowest 50% of atoms held. It has (111) terraces three atoms wide, between (100) steps. In rev-vdW-DF2's tests of this slab with Cl, CO and an adatom, a finer k-mesh than the energies' moved an energy of adsorption by up to 0.008 eV (0.4%), a wider cell (where the site was the same) by 0.009 eV (0.5%), and more held layers by 0.02 eV (1.2%), where the percentages are of those energies' mean size.", "method": "Plane-wave PAW DFT in our DFT code. rev-vdW-DF2 made the structures and vibrations, from starts that learned potentials proposed, and r²SCAN+rVV10, optB88-vdW and RPBE are single points on those structures. optB88-vdW is close kin to rev-vdW-DF2, so their agreement shows little. RPBE has no dispersion, so it binds large fragments too weakly, to the slab and to each other. A star marks what is adsorbed. Energies are electronic, with no zero-point energy unless they say so. PET-MAD ran with D3 dispersion. The slab is Ir120, with its lowest 60 atoms held, in a cell of 1.82 nm² by 25 Å, with a dipole correction. Its k-mesh is 2×2 shifted for structures and 2×2 shifted for energies, which are extrapolated from a Gaussian smearing of 0.2 eV. Each energy had a search for lower electronic states. rev-vdW-DF2's also tested for a magnet, and the other methods have spin only where it found one. In a bond or a structure the slab's atoms are marked (s) and the layer's (l), and z is from the slab's highest atom under the layer alone. Atoms count as bonded within 1.22 times the sum of their covalent radii plus 0.1 Å, and hollows of different stacking aren't told apart. Wavenumbers are with the slab held still, so by the reduced mass the stretch of a bond to one of its atoms is too low, by up to about half where that atom is much the lighter. The layer is held still too, so the stretch of a heavy atom's bond to one of its light atoms can be several times too low. The layer's copies are spectators, and whatever the equation names is added to them. Every structure has that same count, which stay whole on the slab but are arranged anew, and its energy is taken against the layer alone, as its own search arranged it, which needn't be the lowest way. What is added can squeeze the spectators into the rest of a small cell, which can cost more than on a wide face at this coverage. Only a metal atom that is added, bare or in a complex, may bond to spectators, and not if one of its ligands is their like. Any other bond to one counts as another species, and so as another step. Whether such a layer would form, or last at a process's temperature, isn't tested here.", "the_layer_alone_in_rev-vdW-DF2": {"copies_by_their_bonds": {"C to 1 Ir (×5)": 2, "C to 1 Ir (×4)": 1}}, "known_errors": ["Against 9 binding energies of H, O and small molecules on Ru, Rh and Ir, derived from measurements, the mean absolute error was 0.33 eV (29% of the mean size) in rev-vdW-DF2, 0.49 (43%) in r²SCAN+rVV10, 0.33 (29%) in optB88-vdW and 0.29 (25%) in RPBE. In rev-vdW-DF2, all of them were too strong. RPBE's error is mostly that of NH₃ and two alkanes, which it binds too weakly or not at all. In rev-vdW-DF2, 7 differences between them of over 0.2 eV (0.61 on average) were 25% off, and 100% had the right sign. So rev-vdW-DF2 missed our pass mark (0.2 eV and 25%, with differences under 50% off and 85% right in sign). Trends between faces are barely tested. No measured case had a halogen, a precursor or a large ligand, or was on Mo or a compound.", "That check is of clean faces. Among spectators only two values were checked, water's binding among O on Ru and CO's barrier to burning among O on Rh (with 0.44 of a layer, against the measured 0.5), and the mean absolute error was 0.18 eV (20% of the mean size) in rev-vdW-DF2, 0.33 (37%) in r²SCAN+rVV10, 0.18 (21%) in optB88-vdW and 0.27 (30%) in RPBE. These are too few for a pass.", "A lower arrangement may exist. A fragment that is no step's reactant has seldom had such a start.", "Of 161 random states and tops on covered faces, a search twice as long from another seed found one lower by over 0.1 eV for 29 (18%), by 1.12 eV at most, and only a higher one for 25. It found one for 1 of the 2 that had none.", "In 14 random cases with no spin in the narrower cells, VASP's r²SCAN+rVV10 gave the saddles' heights over their two ends within 0.008 eV of this program's on average (1.0% of their mean size), and 0.04 eV at worst."], "search": "The learned potential PET-MAD relaxed 66 starts, and then 32 changes to the lowest. Another learned potential relaxed the lowest again. DFT relaxed 4 of the proposed structures.", "reaction": "CH3OH(g) → CH3OH*", "its_energy_eV": {"covered": {"rev-vdW-DF2": -0.77, "r²SCAN+rVV10": -0.94, "optB88-vdW": -0.82, "RPBE": -0.07, "range": "0.87 eV, 134% of their mean size (0.17 eV without RPBE)", "signs": "agree"}, "clean": {"rev-vdW-DF2": -0.92, "r²SCAN+rVV10": -1.11, "optB88-vdW": -0.93, "RPBE": -0.27}}, "rise_from_the_clean_face_eV": {"rev-vdW-DF2": 0.15, "r²SCAN+rVV10": 0.17, "optB88-vdW": 0.11, "RPBE": 0.2, "range": "0.09 eV, 57% of their mean size (0.06 eV without RPBE)", "signs": "agree"}, "in_rev-vdW-DF2": {"bonded": "O to 1 Ir", "bonded_on_the_clean_face": "O to 1 Ir", "bonds_to_the_slab_Å": {"O5–Ir(s)": [2.26]}, "own_bonds_Å": {"C1–H2": 1.1, "C1–H3": 1.1, "C1–H4": 1.1, "C1–O5": 1.46, "O5–H6": 0.99}, "bader_charge_e": 0.06, "bader_charges_e": {"C1": 0.42, "H2": 0.05, "H3": 0.05, "H4": 0.02, "O5": -1.03, "H6": 0.56}, "work_function_eV": {"the_layer_alone": 4.12, "with_it": 3.91}, "wavenumbers_cm-1": "60 76 116 167 186 268 540 935 1048 1132 1303 1407 1426 1433 2933 3010 3049 3415", "to_the_nearest_spectators_Å": ["H2–H(l) 2.36", "O5–H(l) 2.74", "H3–H(l) 2.82"], "structure_Å": "C1 0.00 0.00 2.42; H2 0.48 -0.93 2.09; H3 0.43 0.83 1.84; H4 0.12 0.15 3.50; O5 -1.42 -0.14 2.12; H6 -1.83 0.76 2.16; Ir(s) -1.85 -0.43 -0.08; H(l) -0.20 -3.15 2.55; H(l) -4.06 -0.51 2.76; H(l) 2.75 2.43 2.11"}, "notes": ["Some of the clean face's values are from a cell of another width."], "run_times": ["a search for a fragment's layers with the learned potential PET-MAD (280 atoms): 9,107 s on 16 vCPUs (Intel Xeon).", "anneals by molecular dynamics, and relaxations with a learned potential, and not DFT (168 atoms): 125 s on one shared H100.", "relaxations with a learned potential, and not DFT, 2 runs (168 to 174 atoms): 2 s each on one shared H100.", "rev-vdW-DF2 relaxation of a slab in our DFT code, 8 runs (168 to 174 atoms): 484 to 1,137 s each on 16 vCPUs (AMD EPYC).", "rev-vdW-DF2 single point on a slab in our DFT code, with a search for lower electronic states, 4 runs (168 to 174 atoms): 85 to 596 s each on 16 vCPUs (AMD EPYC, Intel Xeon).", "a search for a fragment's poses with the learned potential PET-MAD (126 atoms): 439 s on 16 vCPUs (AMD EPYC).", "a search for a fragment's poses among spectators with the learned potential PET-MAD (174 atoms): 1,090 s on 16 vCPUs (Intel Xeon).", "r²SCAN+rVV10 single point on a slab in our DFT code, with a search for lower electronic states, 2 runs (168 to 174 atoms): 316 to 577 s each on 16 vCPUs (AMD EPYC, Intel Xeon).", "optB88-vdW single point on a slab in our DFT code, with a search for lower electronic states, 2 runs (168 to 174 atoms): 105 to 319 s each on 16 vCPUs (AMD EPYC, Intel Xeon).", "RPBE single point on a slab in our DFT code, with a search for lower electronic states, 2 runs (168 to 174 atoms): 70 to 91 s each on 16 vCPUs (AMD EPYC, Intel Xeon).", "rev-vdW-DF2 force constants of an adsorbate by finite differences in our DFT code (174 atoms): 1,417 s on 16 vCPUs (AMD EPYC)."]}